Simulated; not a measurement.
{"formula": "Ba2UAs3", "space_group": "C2/m", "property": "electric field gradients and quadrupole couplings", "method": {"name": "r²SCAN+rVV10", "program": "dft", "known_error": "In our tests on 74 crystals, none a known magnet or with a U, 83 quadrupole couplings lay typically 10% from the measured ones, but small ones can be far off, and in four salts with nearly degenerate d orbitals Fe's Mössbauer splittings were mostly 1.6 to 3 times too large."}, "notes": ["The gradients are for atoms at rest. Vzz is the tensor's principal value of largest size. A coupling is the size of eQVzz/h, for the isotope's tabulated quadrupole moment Q (Stone, IAEA, INDC(NDS)-0833, 2021). A site's number counts its element's sites in the structure's order.", "Spin–orbit coupling is left out, which can move the gradients at and beside U. In our tests it moved some heavy elements' by next to nothing, and Bi's in Bi₂Se₃ by over half.", "The gradients are those of the magnetic state, whose order, uneven filling of the orbitals or slight distortion can give a site a gradient or an asymmetry that the structure's symmetry forbids. Where it makes a site's atoms differ, the largest is given. An NQR line leaves out the hyperfine field of that order, which would split it.", "The remaining notes are on the crystal's structure and ground state.", "A partly filled 5f shell has several states in r²SCAN, and a calculation can end in one that is up to 0.1 eV per atom above the lowest, with another gap and another ranking of the magnetic orders.", "The ground state's moments on uranium are the spins alone, without the orbital moments that spin–orbit coupling brings. The real moments on uranium, and their order, may be quite different, or they may vanish.", "r²SCAN+rVV10 can choose the wrong magnetic order, or give one to a crystal that really has none."], "caution": "Some of these results are doubtful; see the notes after them.", "values": {"sites": {"Ba1": {"Vzz_1e21_V_per_m2": -13.1, "asymmetry": 0.32, "isotope": "137Ba", "quadrupole_coupling_size_MHz": 74.9, "highest_NQR_line_MHz": 38.1}, "Ba2": {"Vzz_1e21_V_per_m2": 9.4, "asymmetry": 0.05, "isotope": "137Ba", "quadrupole_coupling_size_MHz": 53.6, "highest_NQR_line_MHz": 26.8}, "Ba3": {"Vzz_1e21_V_per_m2": -8.38, "asymmetry": 0.5, "isotope": "137Ba", "quadrupole_coupling_size_MHz": 47.8, "highest_NQR_line_MHz": 24.9}, "U": {"Vzz_1e21_V_per_m2": null}, "As1": {"Vzz_1e21_V_per_m2": -2.1, "asymmetry": 0.85, "Vzz_axis": "towards a neighbouring Ba", "isotope": "75As", "quadrupole_coupling_size_MHz": 15.8, "highest_NQR_line_MHz": 8.8}, "As2": {"Vzz_1e21_V_per_m2": -1.92, "asymmetry": 0.88, "Vzz_axis": "towards a neighbouring Ba", "isotope": "75As", "quadrupole_coupling_size_MHz": 14.4, "highest_NQR_line_MHz": 8.1}}}, "structure": {"cell": {"a": 7.684, "b": 13.292, "c": 7.867, "beta": 109.12}, "sites": [["Ba", "2a", 0, 0, 0], ["Ba", "2d", 0, 0.5, 0.5], ["Ba", "4g", 0, 0.3409, 0], ["U", "4h", 0, 0.1677, 0.5], ["As", "4i", 0.1991, 0, 0.7055], ["As", "8j", 0.2441, 0.185, 0.2905]], "relaxed_in": "r²SCAN+rVV10", "starting_structure": "a calculated one from the Alexandria database"}, "ground_state": {"method": "r²SCAN+rVV10", "program": "dft", "energy_above_hull_meV_per_atom": 11, "magnetic_order": "antiferromagnetic"}, "notes_on_the_results": {"notes": ["In 10²¹ V/m², Vzz comes out as +3.38 (asymmetry 0.22) at U. That isn't given as a value, since the f shell may be partly filled, and this calculation can't be relied on for which of its orbitals are filled.", "By Löwdin's projections, As1's p orbital along the axis of Vzz holds 1.30 electrons, and the two across it 1.25 each on average; As2's p orbital along the axis of Vzz holds 1.30 electrons, and the two across it 1.25 each on average. These counts move charge from anions to cations, so they compare only between sites with like neighbours, and to about 0.03 electron. In our tests an imbalance of under 0.2 electron followed the gradient poorly.", "Where the asymmetry is near 1, Vzz's sign and axis say little.", "The remaining notes are on the crystal's structure and ground state.", "At its size, the gap in r²SCAN+rVV10 is typically 20 to 40% too narrow, by our tests, and can be under half the real one."]}, "run_times": {"this_property": ["r²SCAN+rVV10 single point with electric field gradients (24 atoms, 54 k-points, spin-polarised): 96 s on 16 vCPUs (AMD EPYC).", "r²SCAN+rVV10 single point (24 atoms, 54 k-points, spin-polarised): 79 s on 16 vCPUs (AMD EPYC).", "Together these used 47 vCPU-minutes."]}}